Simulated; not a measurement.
{"formula": "V3GeC", "space_group": "Cmcm", "property": "dilute substitutional solute", "of": {"solute": "Mo"}, "method": {"name": "r²SCAN supercell, relaxed in a fixed cell and corrected for its strain", "program": "dft", "known_error": "In pure non-magnetic metals, plain r²SCAN missed 22 measured heats of solution by 0.13 eV on average and up to 0.5, 32 changes of volume by 0.6 Å³ and up to 3.8, with transition metals' the worst, and 18 bindings with a vacancy by 0.07 eV and up to 0.2, and all three heats at saturation were 0.3 to 0.7 eV too high; no compound was checked."}, "notes": ["One atom of Mo took the place of one of V or Ge or C in a supercell of 80 atoms that repeats every 9.9 Å, and the atoms were relaxed in the fixed cell. Each of four unlike sites was calculated.", "An element's sites are numbered in the order in which the structure lists them."], "caution": "Some of these results are doubtful; see the notes after them.", "values": {"replaces": "V", "site": ["V", "8f", 0, 0.3702, 0.0484], "heat_of_solution_from_its_element_eV": 0.32, "chemical_potential_of_the_replaced_atom_for_that_heat_from_its_element_eV": -0.37, "heat_of_solution_at_saturation_eV": 0.53, "change_of_volume_Å3_per_solute_atom": 2.6}, "structure": {"cell": {"a": 3.058, "b": 9.949, "c": 7.819}, "sites": [["V", "4c", 0, 0.0413, 0.25], ["V", "8f", 0, 0.3702, 0.0484], ["Ge", "4c", 0, 0.7438, 0.25], ["C", "4a", 0, 0, 0]], "relaxed_in": "r²SCAN", "starting_structure": "a calculated one from the Materials Project"}, "ground_state": {"method": "r²SCAN", "program": "dft", "energy_above_hull_meV_per_atom": 0, "magnetic_order": "none"}, "notes_on_the_results": {"notes": ["Its heat of solution on V2 is 0.32 eV, counted from bcc Mo (space group Im-3m). That is for the growth of the host that favours the solute most, with a chemical potential, counted from the element at 0 K, of −0.37 eV for V, in equilibrium with solid V₆C₅ from the Materials Project and solid V₁₀Ge₆C (structure by analogy). The heat would be 0.43 eV on V1, 1.70 eV on Ge and 5.30 eV on C, in the growth that favours each. So those differences needn't be site preferences. The Mo prefers the site of V2 to that of Ge by 1.51 eV where the host is grown poorest in V, and the site of V2 to that of Ge by 1.29 eV where it is poorest in Ge or C. At saturation the heat on V2 is 0.53 eV, with chemical potentials, counted from the elements at 0 K, of −0.21 eV for Mo and −0.37 eV for V, in equilibrium with solid V₆C₅ from the Materials Project, solid V₁₀Ge₆C (structure by analogy) and solid V₃Mo₃Ge₂ (structure by analogy). That heat depends on how stable solid V₁₀Ge₆C and solid V₃Mo₃Ge₂ really are, for which only a predicted structure was used. The higher the heat at saturation, the less dissolves.", "With the Mo on V2, relaxing moves the nearest atoms: 2 C by 0.05 Å outwards. The Mo ends 0.03 Å off the site, and as nearest neighbours has 2 C at 2.10 Å. By the cell's stress and the host's bulk modulus, each atom of Mo would swell the crystal by 2.6 Å³, or 22% of a mean atom's volume. The Mo has next to no moment.", "On V1 the Mo would change the volume by +2.5 Å³, and has 2 C at 2.07 Å. On Ge it would change the volume by +3.8 Å³, and has 9 V at 2.58 to 3.09 Å and 2 Ge at 2.87 Å. On C it would change the volume by +17.6 Å³, ends 0.69 Å off the site, and has 6 V at 2.21 to 2.49 Å and 1 Ge at 2.58 Å.", "No site between the atoms was calculated. Each cell was relaxed again after the Mo had been pushed 0.3 Å off its place, so that no symmetry could hold it. That lowered the cell's energy by 0.46 eV for the lone Mo on C, and the results above are for that form. A lower form may still have been missed. Zero-point motion and the entropy of vibrations are left out."]}, "run_times": {"this_property": ["Choice of a supercell: 3 s on 16 vCPUs (AMD EPYC).", "r²SCAN single point (10 atoms, 1,200 k-points): 4 s on one H100 GPU.", "r²SCAN single point, 12 runs: from 37 s (10 atoms, 1,200 k-points) to 4.8 min (80 atoms, 150 k-points) on 16 vCPUs (AMD EPYC), summing to 30 min.", "r²SCAN relaxation in a fixed cell, 13 runs (80 atoms, 3×3×3 k-mesh): from 44 s (5 steps) to 4.5 min (10 steps) on 16 vCPUs (AMD EPYC), summing to 23 min.", "Together these used 14 vCPU-hours and 4 s of an H100.", "Its runs, timed or not, include those on the perfect crystal, but not any shared ones behind its elements' energies and its competing phases."]}}